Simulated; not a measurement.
{"formula": "Nb3Ru", "space_group": "P4/mmm", "property": "Bader charges", "method": {"name": "r²SCAN, with Bader's analysis of the density", "program": "our DFT code", "known_error": "In our tests on over 100 crystals, our DFT code's and VASP's mean charges of an element differed by 0.01 e in the median, and by about 0.3 e at most, in perchlorates, where our DFT code's match a calculation with all the electrons."}, "notes": ["Sites are numbered by element in the order of the structure's list, and are given only where an element's atoms differ by 0.05 e or more.", "A Bader charge is not an oxidation state: in a salt it's usually smaller, and in an alloy it also counts how the atoms share the space.", "Our own script averages the atoms' charges, and gives any maximum of the density on a bond between two like atoms of a non-metal or metalloid to those atoms.", "Electrons between the atoms, as in an electride, count as an atom's unless the density has a maximum there."], "values": {"mean_charges_e": {"Nb": 0.47, "Ru": -1.41}, "charges_of_unlike_sites_e": {"Nb1": 0.16, "Nb2": 0.63}, "mean_basin_volumes_Å3": {"Nb": 15.5, "Ru": 20.2}}, "structure": {"cell": {"a": 4.558, "c": 3.216}, "sites": [["Nb", "1a", 0, 0, 0], ["Nb", "2e", 0, 0.5, 0.5], ["Ru", "1c", 0.5, 0.5, 0]], "relaxed_in": "r²SCAN", "starting_structure": "a calculated one from the Open Quantum Materials Database"}, "ground_state": {"method": "r²SCAN", "program": "our DFT code", "energy_above_hull_meV_per_atom": 0, "magnetic_order": "none"}, "run_times": {"this_property": ["Our DFT code, r²SCAN single point with Bader charges (4 atoms, 3,146 k-points): 13 s on 4 vCPUs (AMD EPYC)."]}}